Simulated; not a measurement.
{"formula": "LaBi2F11", "space_group": "Ibam", "property": "orbital make-up of the electronic states", "method": {"name": "r²SCAN, with Löwdin's projections of the states", "program": "our DFT code", "known_error": "In our tests on 61 crystals, our DFT code and VASP agreed within 0.05 eV on a centre and 1 point on a share nine times in ten, but another choice of orbitals often changes a share by 10 to 60% of itself, and typically moves a centre by 0.1 eV, or by 0.3 for an early metal's d and 0.7 for a metal's p."}, "notes": ["Our DFT code projects the states on free atoms' orbitals, made orthogonal by Löwdin's method, and our own script averages over energy, so counts and shares are approximate.", "A shell's centre is the mean energy of the middle 80% of its filled states, over all its element's atoms, and its marks are the means around their 10% and 90% points. Its count includes its share of the bonds, so a formally empty shell has one too.", "What a shell has below the lowest energy that is counted, as in the 2s bands of N, O and F, is left out, so its count can be short.", "Energies are from the Fermi level, and states are counted down to −12 eV, or −17 for Bi 6s. A shell may have gaps between its marks, so its centre is a mean and needn't be a level. Weight in a distant band can pull a mark far out, and the centre too.", "Densities of states are of both spins, and are converged to about 5%, except beside narrow peaks and in dips. Those at the Fermi level are averaged over about 0.1 eV, so beside a steep edge they take in its tail.", "The rest of the states lies in shells that aren't named, such as most elements' outer s, or in no orbital, as between the atoms. Most metals' empty p shells aren't projected on, so their neighbours' counts and shares take in part of that weight.", "The d shell of La is wide enough to take in part of the neighbours' states, so its weight in the filled states and at the Fermi level can be too high.", "The f shell of La is empty in the free atom, so its count is mixed in from other states, and its weight in the filled states and at the Fermi level depends much on the projection.", "These states are calculated without spin–orbit coupling, which would split Bi 6p."], "caution": "The crystal's structure or ground state is in some doubt; see the notes after the results.", "structure": {"cell": {"a": 8.195, "b": 10.43, "c": 11.291}, "sites": [["La", "4a", 0, 0, 0.25], ["Bi", "8j", 0.1394, 0.3198, 0], ["F", "4d", 0.5, 0, 0], ["F", "8j", 0.1353, 0.7193, 0], ["F", "16k", 0.0999, 0.1839, 0.139], ["F", "16k", 0.2273, 0.0729, 0.369]], "relaxed_in": "r²SCAN", "starting_structure": "a calculated one from the Alexandria database"}, "values": {"filled_shells": {"La 5d": {"electrons_per_atom": 0.8, "centre_eV": -3.85, "lower_mark_eV": -5.1, "upper_mark_eV": -2.5}, "La 4f": {"electrons_per_atom": 0.2, "centre_eV": -3.15, "lower_mark_eV": -4.8, "upper_mark_eV": -1.7}, "Bi 6s": {"electrons_per_atom": 1.4, "centre_eV": -8.11, "lower_mark_eV": -10.2, "upper_mark_eV": -0.4}, "Bi 6p": {"electrons_per_atom": 0.9, "centre_eV": -5.06, "lower_mark_eV": -6.1, "upper_mark_eV": -3.5}, "F 2p": {"electrons_per_atom": 5.5, "centre_eV": -3.18, "lower_mark_eV": -5.1, "upper_mark_eV": -2.2}}, "states_at_the_fermi_level_per_eV_per_atom": 0.079, "mean_states_per_eV_per_atom_in_ranges_from_the_fermi_level": {"−1.5 to 0 eV": 0.095, "−0.3 to 0 eV": 0.13, "0 to 0.3 eV": 0.15, "0 to 1.5 eV": 0.095}, "shares_at_the_fermi_level_percent": {"F 2p": 57, "Bi 6s": 33, "La 5d": 3, "Bi 6p": 2, "La 4f": 1, "the rest": 4}, "states_at_the_fermi_level_per_eV_per_atom_of_its_element": {"La 5d": 0.029, "La 4f": 0.009, "Bi 6s": 0.18, "Bi 6p": 0.014, "F 2p": 0.057}}, "ground_state": {"method": "r²SCAN", "program": "our DFT code", "energy_above_hull_meV_per_atom": 51, "magnetic_order": "none"}, "notes_on_the_results": {"notes": ["Within 1.5 eV of the Fermi level the density of states, per eV and atom and averaged over about 0.1 eV, is highest (0.27) at −0.55 eV. It stays above half of that from −0.68 to −0.18 eV. Within 1.5 eV of the Fermi level it is lowest (0.000) at the upper end of that range.", "The remaining notes are on the crystal's structure and ground state.", "The ground state's bands, in r²SCAN, touch or overlap only slightly, and that functional can close a real gap."]}, "run_times": {"this_property": ["Our DFT code, r²SCAN single point with density of states (28 atoms, 6×6×6 k-mesh, 10×10×10 k-mesh for the density of states): 1.8 min on 16 vCPUs (AMD EPYC)."]}}